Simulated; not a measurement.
{"material": "amorphous La₀.₆Ta₀.₄O₁.₉ on 4H-SiC", "family": "amorphous insulators on GaN and silicon carbide", "design": {"channel": "4H-SiC", "host": "La", "guest": "Ta", "share": 0.4, "nitrogen": 0}, "what": "one cell of amorphous La₀.₆Ta₀.₄O₁.₉", "formula": "La19Ta13O61", "method": "Quenched from the melt with the learned potential PET-MAD, which also gave the vibrations, and relaxed with its cell in r²SCAN (our DFT code). The gap with vibrations is from one snapshot, so its difference from the gap at rest is noisy. A gap is at Γ. It passes over one filled level for every 20 anions, and up to as many empty ones that are spread over fewer than ten atoms. The optical permittivity is from r²SCAN in VASP.", "check_against_measurements": {"summary": "Barriers for holes were compared with 18 photoemission values from three groups, mostly of simple oxides on GaN. A change of insulator within one group's values was 0.63 eV off, against 1.03 eV for predicting no change, but among the metal oxides alone it was hardly better than predicting no change. Barriers for electrons failed the same check (1.6 eV off, no better than no change), and oxynitrides, the interface's own dipole and the other properties are unchecked.", "properties": {"barrier for holes": {"bar": "missed, with an error in a change of 0.63 eV, where 0.5 was allowed and predicting no change gives 1.03", "least_change_taken_as_resolved": "0.65 eV"}}, "failed": {"barrier for electrons": "an error in a change of 1.63 eV, against a bar of 0.50 and 1.60 for predicting no change"}}, "known_limit": "Against 12 measured cases on GaN and SiC, ten of this method's conduction edges were within about 0.8 eV, as often high as low. MgO's was about 3 eV too low, and that of an oxide of Al and Ti 1.5 eV too high. So a change in the barrier for electrons between insulators was no better than predicting none.", "caveats": ["By our own rule, a cell is partly crystallised if its cations' strongest Bragg peak is over half a perfect crystal's. Glassy ones have 0.15 to 0.4 of it, and some lie between.", "The hybrid's gaps of these glasses can miss those of real films by about 2 eV either way. Silica's is 9.9 eV against a measured 8.9 (Afanas'ev and Stesmans, 2000), and MgO's barriers on GaN are 2.3 eV for holes and 0.1 for electrons, against a measured 1.2 and 2.8 (Supardan and colleagues, 2019)."], "quench_ps": 13.8, "partly_crystallised": false, "density_g_cm3": 6.882, "optical_permittivity_zz": 4.071, "gap_ev": {"r2scan": 4.293, "hse06": 5.398, "dielectric_dependent_pbe0": 6.123, "dielectric_dependent_pbe0_with_vibrations": 6.014}, "cations": {"La": {"anions_around": 7.368, "median_bond_angstrom": 2.507}, "Ta": {"anions_around": 5.692, "median_bond_angstrom": 1.978}}, "largest_force_left_ev_angstrom": 0.246, "structure_from_learned_potential": {"lattice_angstrom": [[11.309, 0.0, 0.0], [0.0, 11.309, 0.0], [0.0, 0.0, 11.309]], "sites_fractional": [["La", 0.0279, 0.708, 0.1221], ["O", 0.8656, 0.5416, 0.1708], ["Ta", 0.679, 0.4978, 0.5294], ["La", 0.4329, 0.9723, 0.685], ["O", 0.0411, 0.9305, 0.4034], ["La", 0.4433, 0.7961, 0.9876], ["Ta", 0.4731, 0.0143, 0.2307], ["Ta", 0.1759, 0.8044, 0.8341], ["O", 0.3827, 0.2945, 0.3796], ["La", 0.5836, 0.174, 0.9885], ["O", 0.8854, 0.2515, 0.6077], ["O", 0.2814, 0.6715, 0.473], ["La", 0.2513, 0.1397, 0.8815], ["O", 0.6219, 0.3687, 0.0958], ["O", 0.5728, 0.8384, 0.8277], ["O", 0.7434, 0.2612, 0.8397], ["O", 0.6096, 0.9699, 0.313], ["Ta", 0.6213, 0.7528, 0.684], ["O", 0.8047, 0.8179, 0.3425], ["O", 0.1803, 0.24, 0.4702], ["La", 0.5646, 0.3621, 0.2957], ["O", 0.7535, 0.0649, 0.0321], ["La", 0.7163, 0.0963, 0.5665], ["O", 0.4511, 0.1002, 0.845], ["O", 0.7448, 0.4398, 0.3973], ["O", 0.5219, 0.174, 0.2003], ["O", 0.3821, 0.3973, 0.1307], ["O", 0.7652, 0.7311, 0.7562], ["La", 0.5924, 0.7589, 0.3485], ["Ta", 0.0071, 0.0095, 0.7443], ["O", 0.6303, 0.5842, 0.9716], ["La", 0.4599, 0.3837, 0.6944], ["O", 0.0735, 0.3274, 0.0664], ["La", 0.8003, 0.003, 0.2198], ["O", 0.0469, 0.5022, 0.577], ["O", 0.0588, 0.1026, 0.2228], ["Ta", 0.1149, 0.9932, 0.1114], ["Ta", 0.3421, 0.169, 0.4927], ["O", 0.8599, 0.0371, 0.8163], ["Ta", 0.3381, 0.6681, 0.6359], ["O", 0.6588, 0.3438, 0.625], ["O", 0.3244, 0.2329, 0.6505], ["O", 0.5062, 0.6158, 0.7016], ["O", 0.0652, 0.166, 0.7625], ["O", 0.956, 0.9067, 0.1039], ["O", 0.2865, 0.0136, 0.5365], ["O", 0.3909, 0.5988, 0.0079], ["O", 0.794, 0.5112, 0.666], ["O", 0.8561, 0.6882, 0.9955], ["O", 0.8574, 0.2856, 0.1436], ["Ta", 0.8161, 0.3486, 0.7187], ["La", 0.9586, 0.6282, 0.7325], ["O", 0.6407, 0.9082, 0.6132], ["O", 0.0292, 0.3497, 0.3245], ["Ta", 0.9463, 0.7989, 0.4254], ["O", 0.1735, 0.7096, 0.6828], ["O", 0.3014, 0.5023, 0.6414], ["O", 0.9464, 0.0141, 0.5949], ["O", 0.4456, 0.7911, 0.5716], ["O", 0.2325, 0.3441, 0.8528], ["O", 0.2574, 0.0965, 0.0903], ["O", 0.3351, 0.0704, 0.3228], ["La", 0.131, 0.3424, 0.6737], ["O", 0.3452, 0.7756, 0.7913], ["O", 0.8043, 0.1128, 0.3937], ["O", 0.9504, 0.3989, 0.8069], ["O", 0.4205, 0.846, 0.2642], ["O", 0.6854, 0.7859, 0.123], ["O", 0.0386, 0.6865, 0.3485], ["O", 0.6054, 0.5804, 0.214], ["O", 0.4853, 0.3739, 0.8998], ["O", 0.5228, 0.4737, 0.4866], ["La", 0.2459, 0.2481, 0.2254], ["La", 0.2132, 0.4836, 0.9918], ["O", 0.1176, 0.6599, 0.9173], ["O", 0.1847, 0.9626, 0.7561], ["O", 0.5041, 0.1284, 0.5385], ["La", 0.0017, 0.1456, 0.4333], ["O", 0.9306, 0.7535, 0.5767], ["La", 0.1501, 0.5195, 0.4169], ["La", 0.789, 0.8721, 0.9214], ["Ta", 0.7285, 0.6272, 0.0977], ["La", 0.2525, 0.8664, 0.3899], ["O", 0.0015, 0.8429, 0.8153], ["O", 0.11, 0.5237, 0.1775], ["O", 0.0655, 0.0531, 0.9586], ["O", 0.6725, 0.6702, 0.5264], ["La", 0.9149, 0.2011, 0.9602], ["O", 0.236, 0.8692, 0.9765], ["O", 0.4999, 0.98, 0.0713], ["Ta", 0.969, 0.3995, 0.1812], ["Ta", 0.5059, 0.4686, 0.0295], ["O", 0.1682, 0.8591, 0.1973]]}, "structure_after_r2scan": {"lattice_angstrom": [[11.497, -0.581, 0.327], [-0.581, 10.695, -0.046], [0.327, -0.046, 11.752]], "sites_fractional": [["La", 0.9401, 0.7272, 0.1911], ["O", 0.7875, 0.5048, 0.1769], ["Ta", 0.7291, 0.5373, 0.5221], ["La", 0.4549, 0.9648, 0.6744], ["O", 0.0961, 0.9712, 0.4203], ["La", 0.4253, 0.8032, 0.9537], ["Ta", 0.5053, 0.0037, 0.2092], ["Ta", 0.1648, 0.7766, 0.8204], ["O", 0.4498, 0.2484, 0.3821], ["La", 0.592, 0.184, 0.9649], ["O", 0.8485, 0.1849, 0.6213], ["O", 0.254, 0.6686, 0.4759], ["La", 0.2669, 0.1466, 0.8618], ["O", 0.5936, 0.4204, 0.0581], ["O", 0.5573, 0.824, 0.7997], ["O", 0.7162, 0.2942, 0.8054], ["O", 0.6354, 0.0096, 0.3029], ["Ta", 0.6508, 0.7671, 0.6726], ["O", 0.844, 0.8366, 0.3322], ["O", 0.2258, 0.2165, 0.4274], ["La", 0.5944, 0.3682, 0.274], ["O", 0.7656, 0.1036, 0.0331], ["La", 0.7024, 0.1294, 0.494], ["O", 0.4523, 0.0691, 0.8494], ["O", 0.8422, 0.523, 0.3991], ["O", 0.5145, 0.1816, 0.1583], ["O", 0.3416, 0.4084, 0.1187], ["O", 0.7777, 0.7828, 0.7619], ["La", 0.6211, 0.7689, 0.3437], ["Ta", 0.0196, 0.9991, 0.7514], ["O", 0.5515, 0.6353, 0.998], ["La", 0.5164, 0.3719, 0.6789], ["O", 0.942, 0.2948, 0.1327], ["La", 0.8569, 0.0707, 0.2214], ["O", 0.0179, 0.3768, 0.6039], ["O", 0.0788, 0.0978, 0.192], ["Ta", 0.1175, 0.983, 0.0784], ["Ta", 0.3563, 0.1726, 0.5054], ["O", 0.8785, 0.0305, 0.8348], ["Ta", 0.3251, 0.6624, 0.6155], ["O", 0.7069, 0.3518, 0.5815], ["O", 0.3163, 0.248, 0.6516], ["O", 0.6265, 0.5798, 0.6778], ["O", 0.0806, 0.171, 0.7337], ["O", 0.9409, 0.9204, 0.0832], ["O", 0.3369, 0.9977, 0.5114], ["O", 0.335, 0.584, 0.9573], ["O", 0.8526, 0.5196, 0.6382], ["O", 0.8065, 0.6569, 0.9844], ["O", 0.7693, 0.2729, 0.3085], ["Ta", 0.8362, 0.3395, 0.6895], ["La", 0.9002, 0.6232, 0.8113], ["O", 0.6469, 0.9323, 0.5979], ["O", 0.0047, 0.3497, 0.3644], ["Ta", 0.9553, 0.8688, 0.4542], ["O", 0.1539, 0.6388, 0.6881], ["O", 0.3512, 0.5022, 0.6519], ["O", 0.9692, 0.9738, 0.6064], ["O", 0.475, 0.7463, 0.5784], ["O", 0.1508, 0.3311, 0.9252], ["O", 0.2664, 0.089, 0.0557], ["O", 0.3502, 0.0313, 0.2679], ["La", 0.1528, 0.4014, 0.7359], ["O", 0.3294, 0.7715, 0.7567], ["O", 0.8782, 0.0527, 0.4174], ["O", 0.938, 0.3948, 0.8174], ["O", 0.453, 0.8326, 0.2585], ["O", 0.714, 0.7728, 0.1502], ["O", 0.0421, 0.7441, 0.363], ["O", 0.5776, 0.5852, 0.2365], ["O", 0.4439, 0.3521, 0.8826], ["O", 0.591, 0.4818, 0.457], ["La", 0.2806, 0.2121, 0.2253], ["La", 0.1526, 0.4969, 0.0471], ["O", 0.0907, 0.6284, 0.9084], ["O", 0.186, 0.9491, 0.7426], ["O", 0.5136, 0.1664, 0.5843], ["La", 0.0316, 0.1792, 0.5016], ["O", 0.9527, 0.7405, 0.5632], ["La", 0.0363, 0.5713, 0.4919], ["La", 0.7693, 0.8895, 0.9583], ["Ta", 0.6796, 0.6011, 0.0988], ["La", 0.2424, 0.8515, 0.349], ["O", 0.0053, 0.8229, 0.8191], ["O", 0.0239, 0.5345, 0.2016], ["O", 0.0809, 0.0522, 0.9306], ["O", 0.7185, 0.7158, 0.5145], ["La", 0.9406, 0.2161, 0.9399], ["O", 0.2256, 0.8531, 0.9511], ["O", 0.5448, 0.9568, 0.0556], ["Ta", 0.9046, 0.3978, 0.258], ["Ta", 0.446, 0.4723, 0.9999], ["O", 0.1429, 0.8399, 0.1641]]}, "run_times": ["r²SCAN and HSE06 on the channel's crystal in our DFT code (8 atoms): 8 s on 16 vCPUs (Intel Xeon).", "melt, quench and vibrations of the glass with PET-MAD, 6 runs (93 atoms): 707 to 1,874 s each on 4 vCPUs (AMD EPYC, Intel Xeon).", "r²SCAN relaxation of the glass in our DFT code, 6 runs (93 atoms): 169 to 746 s each on 16 vCPUs (AMD EPYC, Intel Xeon).", "levels of the glass in our DFT code, once with HSE06 and twice with dielectric-dependent PBE0, 6 runs (93 atoms): 213 to 417 s each on 16 vCPUs (AMD EPYC, Intel Xeon).", "melt and quench of the insulator on the channel with PET-MAD, 10 runs (267 atoms): 1,206 to 1,917 s each on 16 vCPUs (AMD EPYC).", "r²SCAN relaxation of the stack in our DFT code, 10 runs (363 atoms): 194 to 410 s each on 16 vCPUs (AMD EPYC, Intel Xeon)."]}